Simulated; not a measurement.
{"material": "amorphous Si₀.₈Y₀.₂O₁.₉ on GaN", "family": "amorphous insulators on GaN and silicon carbide", "design": {"channel": "GaN", "host": "Si", "guest": "Y", "share": 0.2, "nitrogen": 0}, "what": "one periodic stack of amorphous Si₀.₈Y₀.₂O₁.₉ and GaN(0001), with two interfaces", "formula": "Ga120Y8H18N120O85Si32", "method": "Quenched from the melt with the learned potential PET-MAD, and partly relaxed in r²SCAN with the channel's inner planes held. The barriers use this stack's line-up, HSE06 edges for the channel, and dielectric-dependent PBE0 edges for the vibrating glass. The channel is two mirrored halves, whose backs are capped with hydrogen and face each other across a gap.", "check_against_measurements": {"summary": "Barriers for holes were compared with 18 photoemission values from three groups, mostly of simple oxides on GaN. A change of insulator within one group's values was 0.63 eV off, against 1.03 eV for predicting no change, but among the metal oxides alone it was hardly better than predicting no change. Barriers for electrons failed the same check (1.6 eV off, no better than no change), and oxynitrides, the interface's own dipole and the other properties are unchecked.", "properties": {"barrier for holes": {"bar": "missed, with an error in a change of 0.63 eV, where 0.5 was allowed and predicting no change gives 1.03", "least_change_taken_as_resolved": "0.65 eV"}}, "failed": {"barrier for electrons": "an error in a change of 1.63 eV, against a bar of 0.50 and 1.60 for predicting no change"}}, "known_limit": "Against 12 measured cases on GaN and SiC, ten of this method's conduction edges were within about 0.8 eV, as often high as low. MgO's was about 3 eV too low, and that of an oxide of Al and Ti 1.5 eV too high. So a change in the barrier for electrons between insulators was no better than predicting none.", "caveats": ["By our own rule, a cell is partly crystallised if its cations' strongest Bragg peak is over half a perfect crystal's. Glassy ones have 0.15 to 0.4 of it, and some lie between.", "The hybrid's gaps of these glasses can miss those of real films by about 2 eV either way. Silica's is 9.9 eV against a measured 8.9 (Afanas'ev and Stesmans, 2000), and MgO's barriers on GaN are 2.3 eV for holes and 0.1 for electrons, against a measured 1.2 and 2.8 (Supardan and colleagues, 2019)."], "against_photoemission": "This very pair wasn't compared. In the check's SiO₂ on GaN, the barrier for holes is within 0.1 eV of the median of 2 series of measurements (whose values span 1.2 eV). This design may miss by another amount.", "quench_ps": 13.8, "partly_crystallised": false, "strongest_bragg_peak_of_the_cations": 0.202, "barriers_ev": {"electrons": 4.13, "holes": 1.26}, "r2scan_gap_at_one_k_point_ev": 0.642, "largest_force_left_ev_angstrom": 0.096, "structure_from_learned_potential": {"lattice_angstrom": [[9.567, 5.524, 0.0], [-9.567, 5.524, 0.0], [0.0, 0.0, 46.638]], "sites_fractional": [["Ga", 0.0056, 0.4992, 0.6048], ["Ga", 0.1696, 0.8287, 0.5989], ["Ga", 0.993, 0.9921, 0.601], ["Ga", 0.1599, 0.3218, 0.6022], ["Ga", 0.3298, 0.6612, 0.6021], ["Ga", 0.3229, 0.1556, 0.6023], ["Ga", 0.4965, 0.4949, 0.6036], ["Ga", 0.6644, 0.8326, 0.6034], ["Ga", 0.4977, 0.0033, 0.5993], ["Ga", 0.6528, 0.3071, 0.6013], ["Ga", 0.8318, 0.6611, 0.5968], ["Ga", 0.8359, 0.1706, 0.6016], ["N", 0.1662, 0.6594, 0.5864], ["N", 0.3305, 0.9989, 0.5859], ["N", 0.1587, 0.1561, 0.5866], ["N", 0.3312, 0.4906, 0.5887], ["N", 0.497, 0.833, 0.5888], ["N", 0.4961, 0.3284, 0.5903], ["N", 0.6639, 0.6622, 0.5892], ["N", 0.8279, 0.9986, 0.5884], ["N", 0.6706, 0.161, 0.5847], ["N", 0.8261, 0.4876, 0.5916], ["N", 0.9982, 0.826, 0.5871], ["N", 0.0023, 0.3356, 0.588], ["Ga", 0.1669, 0.665, 0.5456], ["Ga", 0.3332, 0.0005, 0.545], ["Ga", 0.1658, 0.1656, 0.5457], ["Ga", 0.3324, 0.4982, 0.5466], ["Ga", 0.4992, 0.8333, 0.5465], ["Ga", 0.499, 0.3327, 0.5467], ["Ga", 0.6649, 0.6663, 0.546], ["Ga", 0.8323, 0.0005, 0.5464], ["Ga", 0.6677, 0.166, 0.5444], ["Ga", 0.8335, 0.4969, 0.5465], ["Ga", 0.0012, 0.834, 0.5451], ["Ga", 0.0008, 0.3341, 0.5464], ["N", 0.0, 0.5, 0.5322], ["N", 0.1667, 0.8333, 0.5322], ["N", 0.0, 0.0, 0.5322], ["N", 0.1667, 0.3333, 0.5322], ["N", 0.3333, 0.6667, 0.5322], ["N", 0.3333, 0.1667, 0.5322], ["N", 0.5, 0.5, 0.5322], ["N", 0.6667, 0.8333, 0.5322], ["N", 0.5, 0.0, 0.5322], ["N", 0.6667, 0.3333, 0.5322], ["N", 0.8333, 0.6667, 0.5322], ["N", 0.8333, 0.1667, 0.5322], ["Ga", 0.0, 0.5, 0.4902], ["Ga", 0.1667, 0.8333, 0.4902], ["Ga", 0.0, 0.0, 0.4902], ["Ga", 0.1667, 0.3333, 0.4902], ["Ga", 0.3333, 0.6667, 0.4902], ["Ga", 0.3333, 0.1667, 0.4902], ["Ga", 0.5, 0.5, 0.4902], ["Ga", 0.6667, 0.8333, 0.4902], ["Ga", 0.5, 0.0, 0.4902], ["Ga", 0.6667, 0.3333, 0.4902], ["Ga", 0.8333, 0.6667, 0.4902], ["Ga", 0.8333, 0.1667, 0.4902], ["N", 0.1667, 0.6667, 0.4765], ["N", 0.3333, 1.0, 0.4765], ["N", 0.1667, 0.1667, 0.4765], ["N", 0.3333, 0.5, 0.4765], ["N", 0.5, 0.8333, 0.4765], ["N", 0.5, 0.3333, 0.4765], ["N", 0.6667, 0.6667, 0.4765], ["N", 0.8333, 1.0, 0.4765], ["N", 0.6667, 0.1667, 0.4765], ["N", 0.8333, 0.5, 0.4765], ["N", 0.0, 0.8333, 0.4765], ["N", 1.0, 0.3333, 0.4765], ["Ga", 0.1667, 0.6667, 0.4345], ["Ga", 0.3333, 1.0, 0.4345], ["Ga", 0.1667, 0.1667, 0.4345], ["Ga", 0.3333, 0.5, 0.4345], ["Ga", 0.5, 0.8333, 0.4345], ["Ga", 0.5, 0.3333, 0.4345], ["Ga", 0.6667, 0.6667, 0.4345], ["Ga", 0.8333, 1.0, 0.4345], ["Ga", 0.6667, 0.1667, 0.4345], ["Ga", 0.8333, 0.5, 0.4345], ["Ga", 0.0, 0.8333, 0.4345], ["Ga", 1.0, 0.3333, 0.4345], ["N", 0.0, 0.5, 0.4208], ["N", 0.1667, 0.8333, 0.4208], ["N", 0.0, 0.0, 0.4208], ["N", 0.1667, 0.3333, 0.4208], ["N", 0.3333, 0.6667, 0.4208], ["N", 0.3333, 0.1667, 0.4208], ["N", 0.5, 0.5, 0.4208], ["N", 0.6667, 0.8333, 0.4208], ["N", 0.5, 0.0, 0.4208], ["N", 0.6667, 0.3333, 0.4208], ["N", 0.8333, 0.6667, 0.4208], ["N", 0.8333, 0.1667, 0.4208], ["Ga", 0.0, 0.5, 0.3788], ["Ga", 0.1667, 0.8333, 0.3788], ["Ga", 0.0, 0.0, 0.3788], ["Ga", 0.1667, 0.3333, 0.3788], ["Ga", 0.3333, 0.6667, 0.3788], ["Ga", 0.3333, 0.1667, 0.3788], ["Ga", 0.5, 0.5, 0.3788], ["Ga", 0.6667, 0.8333, 0.3788], ["Ga", 0.5, 0.0, 0.3788], ["Ga", 0.6667, 0.3333, 0.3788], ["Ga", 0.8333, 0.6667, 0.3788], ["Ga", 0.8333, 0.1667, 0.3788], ["N", 0.1667, 0.6667, 0.3651], ["N", 0.3333, 1.0, 0.3651], ["N", 0.1667, 0.1667, 0.3651], ["N", 0.3333, 0.5, 0.3651], ["N", 0.5, 0.8333, 0.3651], ["N", 0.5, 0.3333, 0.3651], ["N", 0.6667, 0.6667, 0.3651], ["N", 0.8333, 1.0, 0.3651], ["N", 0.6667, 0.1667, 0.3651], ["N", 0.8333, 0.5, 0.3651], ["N", 0.0, 0.8333, 0.3651], ["N", 1.0, 0.3333, 0.3651], ["H", 0.3333, 1.0, 0.3433], ["H", 0.1667, 0.1667, 0.3433], ["H", 0.3333, 0.5, 0.3433], ["H", 0.5, 0.8333, 0.3433], ["H", 0.6667, 0.6667, 0.3433], ["H", 0.6667, 0.1667, 0.3433], ["H", 0.8333, 0.5, 0.3433], ["H", 0.0, 0.8333, 0.3433], ["H", 1.0, 0.3333, 0.3433], ["Ga", 0.9978, 0.4934, 0.9997], ["Ga", 0.1705, 0.8304, 0.0019], ["Ga", 0.0123, 0.9987, 0.9976], ["Ga", 0.1658, 0.3311, 0.001], ["Ga", 0.3306, 0.6646, 0.0071], ["Ga", 0.339, 0.1706, 0.0001], ["Ga", 0.5008, 0.5009, 0.001], ["Ga", 0.6764, 0.8312, 0.9958], ["Ga", 0.5006, 0.997, 0.0059], ["Ga", 0.6665, 0.332, 0.9963], ["Ga", 0.8305, 0.672, 0.0007], ["Ga", 0.8355, 0.162, 0.9996], ["N", 0.1603, 0.6572, 0.0153], ["N", 0.3356, 0.0013, 0.0147], ["N", 0.171, 0.1673, 0.0139], ["N", 0.3316, 0.4979, 0.0146], ["N", 0.5015, 0.8299, 0.0137], ["N", 0.5049, 0.3355, 0.0134], ["N", 0.6625, 0.6671, 0.0152], ["N", 0.8414, 0.9966, 0.0118], ["N", 0.6682, 0.1651, 0.0129], ["N", 0.8341, 0.5018, 0.0112], ["N", 0.005, 0.8313, 0.0139], ["N", 0.9982, 0.3319, 0.0147], ["Ga", 0.1641, 0.6648, 0.057], ["Ga", 0.3329, 0.0009, 0.0566], ["Ga", 0.1666, 0.166, 0.0555], ["Ga", 0.3331, 0.4978, 0.0566], ["Ga", 0.5022, 0.8331, 0.0566], ["Ga", 0.5011, 0.3336, 0.0552], ["Ga", 0.6659, 0.6673, 0.056], ["Ga", 0.8348, 0.999, 0.0543], ["Ga", 0.6688, 0.1687, 0.0556], ["Ga", 0.8332, 0.5004, 0.0546], ["Ga", 0.0001, 0.8336, 0.0556], ["Ga", 1.0, 0.3335, 0.0559], ["N", 0.0, 0.5, 0.0694], ["N", 0.1667, 0.8333, 0.0694], ["N", 0.0, 0.0, 0.0694], ["N", 0.1667, 0.3333, 0.0694], ["N", 0.3333, 0.6667, 0.0694], ["N", 0.3333, 0.1667, 0.0694], ["N", 0.5, 0.5, 0.0694], ["N", 0.6667, 0.8333, 0.0694], ["N", 0.5, 0.0, 0.0694], ["N", 0.6667, 0.3333, 0.0694], ["N", 0.8333, 0.6667, 0.0694], ["N", 0.8333, 0.1667, 0.0694], ["Ga", 0.0, 0.5, 0.1114], ["Ga", 0.1667, 0.8333, 0.1114], ["Ga", 0.0, 0.0, 0.1114], ["Ga", 0.1667, 0.3333, 0.1114], ["Ga", 0.3333, 0.6667, 0.1114], ["Ga", 0.3333, 0.1667, 0.1114], ["Ga", 0.5, 0.5, 0.1114], ["Ga", 0.6667, 0.8333, 0.1114], ["Ga", 0.5, 0.0, 0.1114], ["Ga", 0.6667, 0.3333, 0.1114], ["Ga", 0.8333, 0.6667, 0.1114], ["Ga", 0.8333, 0.1667, 0.1114], ["N", 0.1667, 0.6667, 0.1251], ["N", 0.3333, 1.0, 0.1251], ["N", 0.1667, 0.1667, 0.1251], ["N", 0.3333, 0.5, 0.1251], ["N", 0.5, 0.8333, 0.1251], ["N", 0.5, 0.3333, 0.1251], ["N", 0.6667, 0.6667, 0.1251], ["N", 0.8333, 1.0, 0.1251], ["N", 0.6667, 0.1667, 0.1251], ["N", 0.8333, 0.5, 0.1251], ["N", 0.0, 0.8333, 0.1251], ["N", 1.0, 0.3333, 0.1251], ["Ga", 0.1667, 0.6667, 0.1671], ["Ga", 0.3333, 1.0, 0.1671], ["Ga", 0.1667, 0.1667, 0.1671], ["Ga", 0.3333, 0.5, 0.1671], ["Ga", 0.5, 0.8333, 0.1671], ["Ga", 0.5, 0.3333, 0.1671], ["Ga", 0.6667, 0.6667, 0.1671], ["Ga", 0.8333, 1.0, 0.1671], ["Ga", 0.6667, 0.1667, 0.1671], ["Ga", 0.8333, 0.5, 0.1671], ["Ga", 0.0, 0.8333, 0.1671], ["Ga", 1.0, 0.3333, 0.1671], ["N", 0.0, 0.5, 0.1808], ["N", 0.1667, 0.8333, 0.1808], ["N", 0.0, 0.0, 0.1808], ["N", 0.1667, 0.3333, 0.1808], ["N", 0.3333, 0.6667, 0.1808], ["N", 0.3333, 0.1667, 0.1808], ["N", 0.5, 0.5, 0.1808], ["N", 0.6667, 0.8333, 0.1808], ["N", 0.5, 0.0, 0.1808], ["N", 0.6667, 0.3333, 0.1808], ["N", 0.8333, 0.6667, 0.1808], ["N", 0.8333, 0.1667, 0.1808], ["Ga", 0.0, 0.5, 0.2228], ["Ga", 0.1667, 0.8333, 0.2228], ["Ga", 0.0, 0.0, 0.2228], ["Ga", 0.1667, 0.3333, 0.2228], ["Ga", 0.3333, 0.6667, 0.2228], ["Ga", 0.3333, 0.1667, 0.2228], ["Ga", 0.5, 0.5, 0.2228], ["Ga", 0.6667, 0.8333, 0.2228], ["Ga", 0.5, 0.0, 0.2228], ["Ga", 0.6667, 0.3333, 0.2228], ["Ga", 0.8333, 0.6667, 0.2228], ["Ga", 0.8333, 0.1667, 0.2228], ["N", 0.1667, 0.6667, 0.2365], ["N", 0.3333, 1.0, 0.2365], ["N", 0.1667, 0.1667, 0.2365], ["N", 0.3333, 0.5, 0.2365], ["N", 0.5, 0.8333, 0.2365], ["N", 0.5, 0.3333, 0.2365], ["N", 0.6667, 0.6667, 0.2365], ["N", 0.8333, 1.0, 0.2365], ["N", 0.6667, 0.1667, 0.2365], ["N", 0.8333, 0.5, 0.2365], ["N", 0.0, 0.8333, 0.2365], ["N", 1.0, 0.3333, 0.2365], ["H", 0.3333, 1.0, 0.2583], ["H", 0.1667, 0.1667, 0.2583], ["H", 0.3333, 0.5, 0.2583], ["H", 0.5, 0.8333, 0.2583], ["H", 0.6667, 0.6667, 0.2583], ["H", 0.6667, 0.1667, 0.2583], ["H", 0.8333, 0.5, 0.2583], ["H", 0.0, 0.8333, 0.2583], ["H", 1.0, 0.3333, 0.2583], ["O", 0.908, 0.8232, 0.757], ["Y", 0.6247, 0.9141, 0.7077], ["O", 0.4176, 0.8738, 0.7199], ["O", 0.408, 0.4356, 0.9106], ["O", 0.2591, 0.9579, 0.9235], ["Si", 0.0129, 0.5774, 0.9291], ["O", 0.6829, 0.5756, 0.924], ["Si", 0.5792, 0.8601, 0.9306], ["O", 0.288, 0.3077, 0.6824], ["O", 0.0724, 0.8631, 0.8137], ["Si", 0.8622, 0.685, 0.6892], ["O", 0.8829, 0.921, 0.8418], ["O", 0.0156, 0.4716, 0.9551], ["O", 0.1133, 0.2556, 0.639], ["Si", 0.5023, 0.0574, 0.7943], ["Si", 0.3567, 0.3579, 0.7138], ["Si", 0.5881, 0.4666, 0.7888], ["O", 0.8653, 0.1946, 0.9617], ["O", 0.041, 0.2171, 0.8602], ["Si", 0.7433, 0.9257, 0.8314], ["O", 0.0031, 0.2684, 0.9138], ["O", 0.7562, 0.9505, 0.7973], ["O", 0.5227, 0.4532, 0.7047], ["Y", 0.9476, 0.2891, 0.7426], ["O", 0.8524, 0.3732, 0.8358], ["O", 0.4961, 0.694, 0.6899], ["Si", 0.7587, 0.3224, 0.8073], ["Y", 0.0622, 0.9986, 0.7327], ["Si", 0.2188, 0.0705, 0.9416], ["O", 0.0719, 0.0664, 0.6789], ["Si", 0.2994, 0.8867, 0.7016], ["O", 0.1493, 0.3317, 0.9623], ["O", 0.854, 0.8322, 0.6917], ["O", 0.1939, 0.7878, 0.7745], ["Si", 0.8454, 0.6593, 0.7544], ["O", 0.6248, 0.7932, 0.6414], ["O", 0.1216, 0.5723, 0.8076], ["O", 0.2081, 0.8286, 0.636], ["O", 0.8187, 0.0348, 0.6746], ["O", 0.1863, 0.9079, 0.7178], ["O", 0.5251, 0.9323, 0.7844], ["O", 0.9953, 0.7242, 0.6701], ["O", 0.904, 0.29, 0.6962], ["O", 0.3478, 0.6338, 0.64], ["O", 0.2007, 0.1375, 0.9125], ["O", 0.6798, 0.5614, 0.7622], ["Y", 0.6842, 0.359, 0.915], ["Si", 0.0087, 0.3074, 0.9469], ["Si", 0.6384, 0.0472, 0.8793], ["O", 0.1099, 0.5391, 0.7502], ["O", 0.2241, 0.0486, 0.7721], ["O", 0.1289, 0.116, 0.8199], ["Y", 0.3498, 0.6489, 0.7392], ["O", 0.5296, 0.1294, 0.6298], ["Si", 0.3747, 0.1877, 0.762], ["O", 0.3033, 0.2938, 0.8574], ["O", 0.2407, 0.8062, 0.9685], ["O", 0.722, 0.2093, 0.89], ["O", 0.2813, 0.1484, 0.64], ["O", 0.735, 0.573, 0.6692], ["O", 0.4378, 0.8704, 0.9317], ["O", 0.6738, 0.3313, 0.9583], ["Si", 0.2501, 0.5381, 0.8092], ["Si", 0.5094, 0.6167, 0.8368], ["O", 0.8812, 0.8456, 0.9137], ["O", 0.3528, 0.1642, 0.9613], ["Si", 0.5215, 0.1403, 0.6646], ["O", 0.6735, 0.964, 0.905], ["O", 0.225, 0.7327, 0.6847], ["O", 0.3505, 0.6055, 0.783], ["O", 0.1712, 0.6851, 0.9185], ["Si", 0.6593, 0.9333, 0.7688], ["O", 0.9295, 0.6042, 0.7746], ["Y", 0.9891, 0.0551, 0.896], ["O", 0.8364, 0.3139, 0.7794], ["Y", 0.9332, 0.3348, 0.8715], ["O", 0.1074, 0.9734, 0.866], ["O", 0.5505, 0.5612, 0.809], ["O", 0.4359, 0.3322, 0.7798], ["Y", 0.3284, 0.0689, 0.878], ["O", 0.5905, 0.7951, 0.7486], ["O", 0.338, 0.2162, 0.7301], ["Si", 0.1197, 0.7002, 0.6578], ["O", 0.6228, 0.1643, 0.8151], ["O", 0.175, 0.3677, 0.814], ["O", 0.8313, 0.2296, 0.6381], ["O", 0.0431, 0.1698, 0.7421], ["O", 0.3023, 0.4434, 0.7303], ["Si", 0.0813, 0.6163, 0.7763], ["O", 0.4856, 0.5251, 0.9633], ["Si", 0.5743, 0.4537, 0.6727], ["Si", 0.4335, 0.3908, 0.8788], ["O", 0.384, 0.0221, 0.6795], ["O", 0.9171, 0.9147, 0.636], ["O", 0.9407, 0.6616, 0.9422], ["O", 0.5017, 0.5127, 0.6474], ["O", 0.4769, 0.9971, 0.875], ["O", 0.5587, 0.3038, 0.6657], ["O", 0.6461, 0.1189, 0.6792], ["O", 0.5361, 0.537, 0.8635], ["Si", 0.9128, 0.9605, 0.6681], ["O", 0.3495, 0.5879, 0.8385], ["O", 0.5362, 0.7036, 0.9212], ["O", 0.0785, 0.995, 0.9609], ["O", 0.6474, 0.8973, 0.962], ["O", 0.0452, 0.549, 0.6423], ["O", 0.4977, 0.2893, 0.8857], ["Si", 0.524, 0.5583, 0.9305], ["O", 0.857, 0.6235, 0.7204], ["O", 0.6771, 0.4124, 0.8058], ["O", 0.7397, 0.0555, 0.7451], ["O", 0.8002, 0.7511, 0.9678], ["O", 0.9162, 0.4805, 0.9037], ["O", 0.7351, 0.0414, 0.8525], ["Si", 0.1641, 0.2565, 0.8371], ["Si", 0.1913, 0.1964, 0.6591], ["Si", 0.2789, 0.8291, 0.9353], ["O", 0.3505, 0.991, 0.8116], ["Si", 0.832, 0.7206, 0.9353], ["O", 0.4856, 0.1337, 0.7656], ["Si", 0.4879, 0.6652, 0.6564], ["Si", 0.2061, 0.917, 0.7923], ["O", 0.6101, 0.7816, 0.841], ["Si", 0.8175, 0.188, 0.6714], ["Si", 0.0429, 0.9623, 0.8343]]}, "structure_after_r2scan": {"lattice_angstrom": [[9.567, 5.524, 0.0], [-9.567, 5.524, 0.0], [0.0, 0.0, 46.638]], "sites_fractional": [["Ga", 0.007, 0.5042, 0.6058], ["Ga", 0.1715, 0.833, 0.599], ["Ga", 0.9945, 0.9963, 0.6008], ["Ga", 0.1621, 0.3271, 0.6021], ["Ga", 0.3319, 0.6657, 0.6022], ["Ga", 0.3252, 0.1615, 0.6029], ["Ga", 0.4982, 0.4994, 0.6035], ["Ga", 0.6658, 0.8375, 0.6027], ["Ga", 0.499, 0.0076, 0.5995], ["Ga", 0.6546, 0.3114, 0.6019], ["Ga", 0.8324, 0.6645, 0.5975], ["Ga", 0.8376, 0.1757, 0.6016], ["N", 0.1677, 0.6634, 0.5867], ["N", 0.3324, 0.0044, 0.5861], ["N", 0.1605, 0.1605, 0.5869], ["N", 0.3331, 0.4953, 0.5888], ["N", 0.498, 0.8371, 0.5884], ["N", 0.4983, 0.3328, 0.5901], ["N", 0.6651, 0.6662, 0.5889], ["N", 0.83, 0.0033, 0.5882], ["N", 0.6717, 0.1649, 0.5848], ["N", 0.8278, 0.4915, 0.5917], ["N", 0.999, 0.8294, 0.5873], ["N", 0.0042, 0.3407, 0.5881], ["Ga", 0.1669, 0.6653, 0.5459], ["Ga", 0.3335, 0.0013, 0.5453], ["Ga", 0.1661, 0.1662, 0.5459], ["Ga", 0.3327, 0.4988, 0.5467], ["Ga", 0.4992, 0.834, 0.5465], ["Ga", 0.4993, 0.3332, 0.547], ["Ga", 0.6652, 0.6666, 0.5461], ["Ga", 0.8325, 0.0013, 0.5464], ["Ga", 0.6679, 0.1663, 0.5446], ["Ga", 0.8335, 0.4972, 0.5469], ["Ga", 0.0011, 0.8341, 0.5453], ["Ga", 0.0011, 0.335, 0.5467], ["N", 0.0, 0.5, 0.5322], ["N", 0.1667, 0.8333, 0.5322], ["N", 0.0, 0.0, 0.5322], ["N", 0.1667, 0.3333, 0.5322], ["N", 0.3333, 0.6667, 0.5322], ["N", 0.3333, 0.1667, 0.5322], ["N", 0.5, 0.5, 0.5322], ["N", 0.6667, 0.8333, 0.5322], ["N", 0.5, 0.0, 0.5322], ["N", 0.6667, 0.3333, 0.5322], ["N", 0.8333, 0.6667, 0.5322], ["N", 0.8333, 0.1667, 0.5322], ["Ga", 0.0, 0.5, 0.4902], ["Ga", 0.1667, 0.8333, 0.4902], ["Ga", 0.0, 0.0, 0.4902], ["Ga", 0.1667, 0.3333, 0.4902], ["Ga", 0.3333, 0.6667, 0.4902], ["Ga", 0.3333, 0.1667, 0.4902], ["Ga", 0.5, 0.5, 0.4902], ["Ga", 0.6667, 0.8333, 0.4902], ["Ga", 0.5, 0.0, 0.4902], ["Ga", 0.6667, 0.3333, 0.4902], ["Ga", 0.8333, 0.6667, 0.4902], ["Ga", 0.8333, 0.1667, 0.4902], ["N", 0.1667, 0.6667, 0.4765], ["N", 0.3333, 1.0, 0.4765], ["N", 0.1667, 0.1667, 0.4765], ["N", 0.3333, 0.5, 0.4765], ["N", 0.5, 0.8333, 0.4765], ["N", 0.5, 0.3333, 0.4765], ["N", 0.6667, 0.6667, 0.4765], ["N", 0.8333, 1.0, 0.4765], ["N", 0.6667, 0.1667, 0.4765], ["N", 0.8333, 0.5, 0.4765], ["N", 0.0, 0.8333, 0.4765], ["N", 1.0, 0.3333, 0.4765], ["Ga", 0.1667, 0.6667, 0.4345], ["Ga", 0.3333, 1.0, 0.4345], ["Ga", 0.1667, 0.1667, 0.4345], ["Ga", 0.3333, 0.5, 0.4345], ["Ga", 0.5, 0.8333, 0.4345], ["Ga", 0.5, 0.3333, 0.4345], ["Ga", 0.6667, 0.6667, 0.4345], ["Ga", 0.8333, 1.0, 0.4345], ["Ga", 0.6667, 0.1667, 0.4345], ["Ga", 0.8333, 0.5, 0.4345], ["Ga", 0.0, 0.8333, 0.4345], ["Ga", 1.0, 0.3333, 0.4345], ["N", 0.0, 0.5, 0.4208], ["N", 0.1667, 0.8333, 0.4208], ["N", 0.0, 0.0, 0.4208], ["N", 0.1667, 0.3333, 0.4208], ["N", 0.3333, 0.6667, 0.4208], ["N", 0.3333, 0.1667, 0.4208], ["N", 0.5, 0.5, 0.4208], ["N", 0.6667, 0.8333, 0.4208], ["N", 0.5, 0.0, 0.4208], ["N", 0.6667, 0.3333, 0.4208], ["N", 0.8333, 0.6667, 0.4208], ["N", 0.8333, 0.1667, 0.4208], ["Ga", 0.0, 0.5, 0.3788], ["Ga", 0.1667, 0.8333, 0.3788], ["Ga", 0.0, 0.0, 0.3788], ["Ga", 0.1667, 0.3333, 0.3788], ["Ga", 0.3333, 0.6667, 0.3788], ["Ga", 0.3333, 0.1667, 0.3788], ["Ga", 0.5, 0.5, 0.3788], ["Ga", 0.6667, 0.8333, 0.3788], ["Ga", 0.5, 0.0, 0.3788], ["Ga", 0.6667, 0.3333, 0.3788], ["Ga", 0.8333, 0.6667, 0.3788], ["Ga", 0.8333, 0.1667, 0.3788], ["N", 0.1667, 0.6667, 0.3651], ["N", 0.3333, 1.0, 0.3651], ["N", 0.1667, 0.1667, 0.3651], ["N", 0.3333, 0.5, 0.3651], ["N", 0.5, 0.8333, 0.3651], ["N", 0.5, 0.3333, 0.3651], ["N", 0.6667, 0.6667, 0.3651], ["N", 0.8333, 1.0, 0.3651], ["N", 0.6667, 0.1667, 0.3651], ["N", 0.8333, 0.5, 0.3651], ["N", 0.0, 0.8333, 0.3651], ["N", 1.0, 0.3333, 0.3651], ["H", 0.3333, 1.0, 0.3433], ["H", 0.1667, 0.1667, 0.3433], ["H", 0.3333, 0.5, 0.3433], ["H", 0.5, 0.8333, 0.3433], ["H", 0.6667, 0.6667, 0.3433], ["H", 0.6667, 0.1667, 0.3433], ["H", 0.8333, 0.5, 0.3433], ["H", 0.0, 0.8333, 0.3433], ["H", 1.0, 0.3333, 0.3433], ["Ga", 0.9966, 0.4944, 1.0], ["Ga", 0.1746, 0.8344, 0.0014], ["Ga", 0.0121, 0.9986, 0.9977], ["Ga", 0.1644, 0.3317, 0.001], ["Ga", 0.3325, 0.6664, 0.0056], ["Ga", 0.3384, 0.1722, 0.9999], ["Ga", 0.5006, 0.5037, 0.0005], ["Ga", 0.6769, 0.8322, 0.9947], ["Ga", 0.4978, 0.9946, 0.0039], ["Ga", 0.666, 0.3333, 0.9965], ["Ga", 0.8312, 0.6749, 0.0008], ["Ga", 0.8338, 0.1623, 0.9995], ["N", 0.1616, 0.6596, 0.0145], ["N", 0.3368, 0.0048, 0.015], ["N", 0.1703, 0.1684, 0.0139], ["N", 0.3309, 0.4985, 0.0145], ["N", 0.5022, 0.8305, 0.0138], ["N", 0.5042, 0.3381, 0.0131], ["N", 0.6631, 0.6681, 0.0152], ["N", 0.841, 0.9972, 0.0116], ["N", 0.6661, 0.1645, 0.0125], ["N", 0.8338, 0.5037, 0.0116], ["N", 0.007, 0.8321, 0.0139], ["N", 0.9971, 0.3326, 0.0148], ["Ga", 0.1645, 0.6652, 0.0565], ["Ga", 0.3336, 0.0015, 0.0564], ["Ga", 0.1666, 0.1663, 0.0554], ["Ga", 0.3331, 0.4984, 0.0563], ["Ga", 0.5023, 0.8334, 0.0561], ["Ga", 0.501, 0.3342, 0.055], ["Ga", 0.6658, 0.6675, 0.0559], ["Ga", 0.8345, 0.9988, 0.0541], ["Ga", 0.6677, 0.1679, 0.0552], ["Ga", 0.833, 0.5006, 0.0546], ["Ga", 0.0006, 0.8337, 0.0555], ["Ga", 0.9997, 0.3334, 0.0559], ["N", 0.0, 0.5, 0.0694], ["N", 0.1667, 0.8333, 0.0694], ["N", 0.0, 0.0, 0.0694], ["N", 0.1667, 0.3333, 0.0694], ["N", 0.3333, 0.6667, 0.0694], ["N", 0.3333, 0.1667, 0.0694], ["N", 0.5, 0.5, 0.0694], ["N", 0.6667, 0.8333, 0.0694], ["N", 0.5, 0.0, 0.0694], ["N", 0.6667, 0.3333, 0.0694], ["N", 0.8333, 0.6667, 0.0694], ["N", 0.8333, 0.1667, 0.0694], ["Ga", 0.0, 0.5, 0.1114], ["Ga", 0.1667, 0.8333, 0.1114], ["Ga", 0.0, 0.0, 0.1114], ["Ga", 0.1667, 0.3333, 0.1114], ["Ga", 0.3333, 0.6667, 0.1114], ["Ga", 0.3333, 0.1667, 0.1114], ["Ga", 0.5, 0.5, 0.1114], ["Ga", 0.6667, 0.8333, 0.1114], ["Ga", 0.5, 0.0, 0.1114], ["Ga", 0.6667, 0.3333, 0.1114], ["Ga", 0.8333, 0.6667, 0.1114], ["Ga", 0.8333, 0.1667, 0.1114], ["N", 0.1667, 0.6667, 0.1251], ["N", 0.3333, 1.0, 0.1251], ["N", 0.1667, 0.1667, 0.1251], ["N", 0.3333, 0.5, 0.1251], ["N", 0.5, 0.8333, 0.1251], ["N", 0.5, 0.3333, 0.1251], ["N", 0.6667, 0.6667, 0.1251], ["N", 0.8333, 1.0, 0.1251], ["N", 0.6667, 0.1667, 0.1251], ["N", 0.8333, 0.5, 0.1251], ["N", 0.0, 0.8333, 0.1251], ["N", 1.0, 0.3333, 0.1251], ["Ga", 0.1667, 0.6667, 0.1671], ["Ga", 0.3333, 1.0, 0.1671], ["Ga", 0.1667, 0.1667, 0.1671], ["Ga", 0.3333, 0.5, 0.1671], ["Ga", 0.5, 0.8333, 0.1671], ["Ga", 0.5, 0.3333, 0.1671], ["Ga", 0.6667, 0.6667, 0.1671], ["Ga", 0.8333, 1.0, 0.1671], ["Ga", 0.6667, 0.1667, 0.1671], ["Ga", 0.8333, 0.5, 0.1671], ["Ga", 0.0, 0.8333, 0.1671], ["Ga", 1.0, 0.3333, 0.1671], ["N", 0.0, 0.5, 0.1808], ["N", 0.1667, 0.8333, 0.1808], ["N", 0.0, 0.0, 0.1808], ["N", 0.1667, 0.3333, 0.1808], ["N", 0.3333, 0.6667, 0.1808], ["N", 0.3333, 0.1667, 0.1808], ["N", 0.5, 0.5, 0.1808], ["N", 0.6667, 0.8333, 0.1808], ["N", 0.5, 0.0, 0.1808], ["N", 0.6667, 0.3333, 0.1808], ["N", 0.8333, 0.6667, 0.1808], ["N", 0.8333, 0.1667, 0.1808], ["Ga", 0.0, 0.5, 0.2228], ["Ga", 0.1667, 0.8333, 0.2228], ["Ga", 0.0, 0.0, 0.2228], ["Ga", 0.1667, 0.3333, 0.2228], ["Ga", 0.3333, 0.6667, 0.2228], ["Ga", 0.3333, 0.1667, 0.2228], ["Ga", 0.5, 0.5, 0.2228], ["Ga", 0.6667, 0.8333, 0.2228], ["Ga", 0.5, 0.0, 0.2228], ["Ga", 0.6667, 0.3333, 0.2228], ["Ga", 0.8333, 0.6667, 0.2228], ["Ga", 0.8333, 0.1667, 0.2228], ["N", 0.1667, 0.6667, 0.2365], ["N", 0.3333, 1.0, 0.2365], ["N", 0.1667, 0.1667, 0.2365], ["N", 0.3333, 0.5, 0.2365], ["N", 0.5, 0.8333, 0.2365], ["N", 0.5, 0.3333, 0.2365], ["N", 0.6667, 0.6667, 0.2365], ["N", 0.8333, 1.0, 0.2365], ["N", 0.6667, 0.1667, 0.2365], ["N", 0.8333, 0.5, 0.2365], ["N", 0.0, 0.8333, 0.2365], ["N", 1.0, 0.3333, 0.2365], ["H", 0.3333, 1.0, 0.2583], ["H", 0.1667, 0.1667, 0.2583], ["H", 0.3333, 0.5, 0.2583], ["H", 0.5, 0.8333, 0.2583], ["H", 0.6667, 0.6667, 0.2583], ["H", 0.6667, 0.1667, 0.2583], ["H", 0.8333, 0.5, 0.2583], ["H", 0.0, 0.8333, 0.2583], ["H", 1.0, 0.3333, 0.2583], ["O", 0.9155, 0.8462, 0.7559], ["Y", 0.6322, 0.9307, 0.7082], ["O", 0.4262, 0.8946, 0.72], ["O", 0.4169, 0.4476, 0.9116], ["O", 0.2631, 0.9643, 0.9239], ["Si", 0.0112, 0.5838, 0.9311], ["O", 0.6908, 0.5875, 0.9256], ["Si", 0.5855, 0.8721, 0.9293], ["O", 0.2918, 0.3299, 0.6834], ["O", 0.0766, 0.8862, 0.8124], ["Si", 0.8697, 0.7043, 0.6892], ["O", 0.8916, 0.9448, 0.8425], ["O", 0.0133, 0.4743, 0.9562], ["O", 0.1204, 0.2729, 0.6394], ["Si", 0.5093, 0.0827, 0.7954], ["Si", 0.3702, 0.381, 0.7139], ["Si", 0.5962, 0.4926, 0.7895], ["O", 0.8657, 0.1954, 0.9617], ["O", 0.0437, 0.2341, 0.8605], ["Si", 0.7501, 0.9456, 0.8319], ["O", 0.0036, 0.2789, 0.9138], ["O", 0.7607, 0.9661, 0.7978], ["O", 0.5347, 0.4671, 0.7036], ["Y", 0.9491, 0.3061, 0.7432], ["O", 0.8588, 0.397, 0.8369], ["O", 0.5066, 0.7127, 0.6896], ["Si", 0.7641, 0.347, 0.8084], ["Y", 0.0728, 0.0253, 0.733], ["Si", 0.2205, 0.0748, 0.9416], ["O", 0.0805, 0.0861, 0.6795], ["Si", 0.307, 0.9077, 0.7021], ["O", 0.1484, 0.3348, 0.9624], ["O", 0.8602, 0.8502, 0.6917], ["O", 0.2017, 0.8107, 0.7744], ["Si", 0.8516, 0.6818, 0.7541], ["O", 0.6318, 0.8072, 0.6408], ["O", 0.1279, 0.5982, 0.8082], ["O", 0.2148, 0.8422, 0.6359], ["O", 0.826, 0.0515, 0.6746], ["O", 0.195, 0.9301, 0.7183], ["O", 0.535, 0.9592, 0.7856], ["O", 0.0054, 0.7461, 0.6708], ["O", 0.9116, 0.3071, 0.696], ["O", 0.3542, 0.6466, 0.6401], ["O", 0.1986, 0.1423, 0.913], ["O", 0.6864, 0.5859, 0.7626], ["Y", 0.6833, 0.3683, 0.9152], ["Si", 0.0081, 0.3117, 0.9471], ["Si", 0.6453, 0.0642, 0.8794], ["O", 0.1155, 0.5589, 0.7509], ["O", 0.2329, 0.0735, 0.7723], ["O", 0.1342, 0.1399, 0.8196], ["Y", 0.3536, 0.6691, 0.74], ["O", 0.5323, 0.1357, 0.6299], ["Si", 0.3839, 0.2131, 0.7627], ["O", 0.3054, 0.314, 0.858], ["O", 0.2778, 0.8304, 0.9699], ["O", 0.7258, 0.2252, 0.8905], ["O", 0.2936, 0.1732, 0.6408], ["O", 0.7461, 0.5935, 0.6681], ["O", 0.4395, 0.8721, 0.9267], ["O", 0.6759, 0.3396, 0.9585], ["Si", 0.2566, 0.5642, 0.8102], ["Si", 0.5158, 0.6391, 0.8379], ["O", 0.8914, 0.8571, 0.9145], ["O", 0.3545, 0.1732, 0.961], ["Si", 0.5295, 0.1564, 0.6645], ["O", 0.6848, 0.9825, 0.9048], ["O", 0.2334, 0.7535, 0.6851], ["O", 0.3567, 0.6301, 0.7841], ["O", 0.1707, 0.6904, 0.9216], ["Si", 0.6646, 0.9541, 0.7695], ["O", 0.9368, 0.6281, 0.7743], ["Y", 0.9904, 0.0656, 0.8951], ["O", 0.8401, 0.3344, 0.7807], ["Y", 0.937, 0.3519, 0.8717], ["O", 0.1161, 0.9931, 0.865], ["O", 0.5579, 0.587, 0.8097], ["O", 0.4442, 0.3567, 0.7807], ["Y", 0.3347, 0.0812, 0.8773], ["O", 0.5943, 0.8157, 0.7494], ["O", 0.3494, 0.2395, 0.7304], ["Si", 0.1261, 0.7172, 0.6584], ["O", 0.6252, 0.1914, 0.8167], ["O", 0.1803, 0.394, 0.8156], ["O", 0.8358, 0.2426, 0.6377], ["O", 0.0528, 0.1957, 0.7426], ["O", 0.3258, 0.4721, 0.7312], ["Si", 0.0879, 0.6392, 0.7766], ["O", 0.4922, 0.5537, 0.9638], ["Si", 0.5865, 0.4712, 0.6717], ["Si", 0.4378, 0.4065, 0.879], ["O", 0.3914, 0.0433, 0.68], ["O", 0.9282, 0.9326, 0.6366], ["O", 0.945, 0.6719, 0.9454], ["O", 0.5094, 0.5268, 0.647], ["O", 0.4839, 0.0122, 0.8746], ["O", 0.574, 0.323, 0.6636], ["O", 0.6533, 0.1349, 0.6792], ["O", 0.5388, 0.5542, 0.8641], ["Si", 0.922, 0.9791, 0.6685], ["O", 0.3577, 0.6152, 0.8393], ["O", 0.5536, 0.7198, 0.9192], ["O", 0.0852, 0.9921, 0.962], ["O", 0.6387, 0.9038, 0.962], ["O", 0.0481, 0.5655, 0.6427], ["O", 0.5002, 0.3023, 0.8848], ["Si", 0.533, 0.5743, 0.9307], ["O", 0.8589, 0.6398, 0.7203], ["O", 0.6876, 0.4417, 0.8067], ["O", 0.7458, 0.0751, 0.7456], ["O", 0.8037, 0.7658, 0.9688], ["O", 0.9154, 0.4933, 0.9051], ["O", 0.7429, 0.0639, 0.8524], ["Si", 0.1679, 0.278, 0.8376], ["Si", 0.2, 0.217, 0.6598], ["Si", 0.2877, 0.8383, 0.9355], ["O", 0.3553, 0.013, 0.8122], ["Si", 0.839, 0.7336, 0.9366], ["O", 0.4939, 0.1582, 0.7664], ["Si", 0.4956, 0.6803, 0.6563], ["Si", 0.2134, 0.94, 0.792], ["O", 0.6204, 0.8026, 0.8431], ["Si", 0.8245, 0.2041, 0.6714], ["Si", 0.0502, 0.9849, 0.8337]]}, "definitions": "The barrier for holes is the channel's valence edge less the insulator's, and that for electrons is the insulator's conduction edge less the channel's. By our own rule, the glass's valence edge passes over one filled level for every 20 anions, which in oxides usually puts it 0.2 to 0.7 eV under the highest, and with nitrogen can put it further. Its conduction edge passes over up to as many empty levels that are spread over fewer than ten atoms.", "run_times": ["r²SCAN and HSE06 on the channel's crystal (4 atoms): 11 s on 16 vCPUs (Intel Xeon).", "melt, quench and vibrations of the glass with PET-MAD, 6 runs (116 atoms): 2,917 to 3,143 s each on 4 vCPUs (AMD EPYC).", "r²SCAN relaxation of the glass in the DFT code, 6 runs (116 atoms): 120 to 729 s each on 16 vCPUs (AMD EPYC, Intel Xeon).", "levels of the glass in the DFT code, once with HSE06 and twice with dielectric-dependent PBE0, 6 runs (116 atoms): 244 to 573 s each on 16 vCPUs (AMD EPYC, Intel Xeon).", "melt and quench of the insulator on the channel with PET-MAD, 10 runs (293 atoms): 871 to 1,643 s each on 16 vCPUs (AMD EPYC, Intel Xeon).", "r²SCAN relaxation of the stack in the DFT code, 10 runs (383 atoms): 288 to 1,454 s each on 16 vCPUs (AMD EPYC, Intel Xeon)."]}